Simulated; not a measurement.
{"formula": "Ca2NiPd4As3", "space_group": "P-4m2", "property": "electric field gradients and quadrupole couplings", "method": {"name": "r²SCAN", "program": "our DFT code", "known_error": "In our tests on 74 crystals, none a known magnet or with a U, 83 quadrupole couplings lay typically 10% from the measured ones, but small ones can be far off, and in four salts with nearly degenerate d orbitals Fe's Mössbauer splittings were mostly 1.6 to 3 times too large."}, "notes": ["The gradients are for atoms at rest. Vzz is the tensor's principal value of largest size. A coupling is the size of eQVzz/h, for the isotope's tabulated quadrupole moment Q (Stone, IAEA, INDC(NDS)-0833, 2021). A site's number counts its element's sites in the structure's order.", "The gradient at Ni is less sure than the known error says. In our repeats of gradients over 0.3 × 10²¹ V/m² that passed our other checks, our DFT code's and VASP's sizes differed by over a quarter at 17 of 48 sites of Ni and 12 of 44 of Ir, against 4% of all others.", "The gradients are those of the magnetic state, whose order, uneven filling of the orbitals or slight distortion can give a site a gradient or an asymmetry that the structure's symmetry forbids. Where it makes a site's atoms differ, the largest is given. An NQR line leaves out the hyperfine field of that order, which would split it.", "The remaining notes are on the crystal's structure and ground state.", "r²SCAN can give a metal moments that are too large, or that the real one lacks, and can choose the wrong order."], "caution": "Some of these results are doubtful; see the notes after them.", "values": {"sites": {"Ca": {"Vzz_1e21_V_per_m2": -0.37, "asymmetry": 0.29, "isotope": "43Ca", "quadrupole_coupling_size_MHz": 0.361, "highest_NQR_line_MHz": 0.077}, "Ni": {"Vzz_1e21_V_per_m2": -4.12, "asymmetry": 0.0, "isotope": "61Ni", "quadrupole_coupling_size_MHz": 16.1, "highest_NQR_line_MHz": 8.07}, "Pd1": {"Vzz_1e21_V_per_m2": null}, "Pd2": {"Vzz_1e21_V_per_m2": null}, "Pd3": {"Vzz_1e21_V_per_m2": null}, "As1": {"Vzz_1e21_V_per_m2": -1.74, "asymmetry": 0.0, "Vzz_axis": "along c", "isotope": "75As", "quadrupole_coupling_size_MHz": 13.1, "highest_NQR_line_MHz": 6.56}, "As2": {"Vzz_1e21_V_per_m2": 0.77, "asymmetry": 0.24, "Vzz_axis": "at right angles to c", "isotope": "75As", "quadrupole_coupling_size_MHz": 5.8, "highest_NQR_line_MHz": 2.93}}}, "structure": {"cell": {"a": 4.257, "c": 10.127}, "sites": [["Ca", "2g", 0, 0.5, 0.2452], ["Ni", "1a", 0, 0, 0], ["Pd", "1c", 0.5, 0.5, 0.5], ["Pd", "1d", 0, 0, 0.5], ["Pd", "2g", 0, 0.5, 0.8754], ["As", "1b", 0.5, 0.5, 0], ["As", "2g", 0, 0.5, 0.6368]], "relaxed_in": "r²SCAN", "starting_structure": "a calculated one from the Alexandria database"}, "ground_state": {"method": "r²SCAN", "program": "our DFT code", "energy_above_hull_meV_per_atom": 107, "magnetic_order": "antiferromagnetic", "kind_of_order_is_decided_in_this_method": false}, "notes_on_the_results": {"notes": ["In 10²¹ V/m², Vzz comes out as +2.7 (asymmetry 0.00) at Pd1, +3.8 (asymmetry 0.00) at Pd2 and +6.86 (asymmetry 0.32) at Pd3. That isn't given as a value, since it's what is left of large parts that cancel, on which our codes have disagreed.", "By Löwdin's projections, As1's p orbital along the axis of Vzz holds 1.28 electrons, and the two across it 1.29 each on average; As2's p orbital along the axis of Vzz holds 1.28 electrons, and the two across it 1.26 each on average. These counts move charge from anions to cations, so they compare only between sites with like neighbours, and to about 0.03 electron. In our tests an imbalance of under 0.2 electron followed the gradient poorly.", "At Ca and Ni, a coarser mesh of k-points may change the gradient by up to a quarter, or by 0.04 × 10²¹ V/m² where it is small.", "The remaining notes are on the crystal's structure and ground state.", "The magnetic order is undecided, since the lowest states are too close to rank with confidence."]}, "run_times": {"this_property": ["Our DFT code, r²SCAN single point with electric field gradients, 2 runs (20 atoms, spin-polarised): 55 s (256 k-points) and 93 s (512 k-points) on 16 vCPUs (AMD EPYC).", "Our DFT code, r²SCAN single point (20 atoms, 256 k-points, spin-polarised): 66 s on 16 vCPUs (AMD EPYC).", "Together these used 57 vCPU-minutes."]}}